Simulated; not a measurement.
{"formula": "Sr3Ag2Ge4", "space_group": "C2/m", "property": "Bader charges", "method": {"name": "r²SCAN, with Bader's analysis of the density", "program": "our DFT code", "known_error": "In our tests on over 100 crystals, our DFT code's and VASP's mean charges of an element differed by 0.01 e in the median, and by about 0.3 e at most, in perchlorates, where our DFT code's match a calculation with all the electrons."}, "notes": ["A Bader charge is not an oxidation state: in a salt it's usually smaller, and in an alloy it also counts how the atoms share the space.", "Our own script averages the atoms' charges, and gives any maximum of the density on a bond between two like atoms of a non-metal or metalloid to those atoms.", "Electrons between the atoms, as in an electride, count as an atom's unless the density has a maximum there."], "structure": {"cell": {"a": 11.982, "b": 4.36, "c": 8.941, "beta": 99.15}, "sites": [["Sr", "2a", 0, 0, 0], ["Sr", "4i", 0.3339, 0, 0.332], ["Ag", "4i", 0.3907, 0, 0.7194], ["Ge", "4i", 0.0534, 0, 0.3947], ["Ge", "4i", 0.281, 0, 0.943]], "relaxed_in": "r²SCAN", "starting_structure": "a calculated one from the Alexandria database"}, "values": {"mean_charges_e": {"Sr": 1.42, "Ag": -0.61, "Ge": -0.76}, "mean_basin_volumes_Å3": {"Sr": 20.2, "Ag": 27.0, "Ge": 28.9}}, "ground_state": {"method": "r²SCAN", "program": "our DFT code", "energy_above_hull_meV_per_atom": 24, "magnetic_order": "none"}, "run_times": {"this_property": ["Our DFT code, r²SCAN single point with Bader charges (9 atoms, 432 k-points): 15 s on 16 vCPUs (AMD EPYC)."]}}